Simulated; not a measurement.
{"formula": "La8MgHf4O20", "space_group": "Pm", "property": "Bader charges", "method": {"name": "r²SCAN, with Bader's analysis of the density", "program": "our DFT code", "known_error": "In our tests on over 100 crystals, our DFT code's and VASP's mean charges of an element differed by 0.01 e in the median, and by about 0.3 e at most, in perchlorates, where our DFT code's match a calculation with all the electrons."}, "notes": ["Sites are numbered by element in the order of the structure's list, and are given only where an element's atoms differ by 0.05 e or more.", "A Bader charge is not an oxidation state: in a salt it's usually smaller, and in an alloy it also counts how the atoms share the space.", "Our own script averages the atoms' charges, and gives any maximum of the density on a bond between two like atoms of a non-metal or metalloid to those atoms.", "The values leave out spin–orbit coupling.", "The remaining notes are on the crystal's structure and ground state.", "The gap in r²SCAN is typically 20 to 30% too narrow, by our tests."], "caution": "The crystal's structure or ground state is in some doubt; see the notes after the results.", "structure": {"cell": {"a": 11.243, "b": 3.935, "c": 11.992, "beta": 91.1}, "sites": [["La", "1a", 0, 0, 0], ["La", "1a", 0.0176, 0, 0.3407], ["La", "1a", 0.491, 0, 0.6284], ["La", "1a", 0.5196, 0, 0.288], ["La", "1b", 0.2413, 0.5, 0.7857], ["La", "1b", 0.258, 0.5, 0.1319], ["La", "1b", 0.7375, 0.5, 0.8166], ["La", "1b", 0.7496, 0.5, 0.4883], ["Mg", "1a", 0.7103, 0, 0.03], ["Hf", "1a", 0.4502, 0, 0.9569], ["Hf", "1a", 0.95, 0, 0.6758], ["Hf", "1b", 0.3066, 0.5, 0.4457], ["Hf", "1b", 0.7876, 0.5, 0.193], ["O", "1a", 0.116, 0, 0.7222], ["O", "1a", 0.1227, 0, 0.1624], ["O", "1a", 0.3647, 0, 0.8048], ["O", "1a", 0.3606, 0, 0.4527], ["O", "1a", 0.3798, 0, 0.112], ["O", "1a", 0.6158, 0, 0.8872], ["O", "1a", 0.6235, 0, 0.4732], ["O", "1a", 0.8564, 0, 0.1662], ["O", "1a", 0.8666, 0, 0.8272], ["O", "1a", 0.8992, 0, 0.5129], ["O", "1b", 0.1103, 0.5, 0.9628], ["O", "1b", 0.1421, 0.5, 0.3966], ["O", "1b", 0.351, 0.5, 0.6127], ["O", "1b", 0.3898, 0.5, 0.9559], ["O", "1b", 0.3898, 0.5, 0.298], ["O", "1b", 0.6186, 0.5, 0.6585], ["O", "1b", 0.6545, 0.5, 0.2971], ["O", "1b", 0.8033, 0.5, 0.0158], ["O", "1b", 0.8921, 0.5, 0.6733], ["O", "1b", 0.897, 0.5, 0.3251]], "relaxed_in": "r²SCAN", "starting_structure": "a calculated one from the Materials Project"}, "values": {"mean_charges_e": {"La": 2.14, "Mg": 0.88, "Hf": 2.51, "O": -1.4}, "charges_of_unlike_sites_e": {"La1": 2.1, "La2": 2.19, "La3": 2.15, "La4": 2.09, "La5": 2.19, "La6": 2.15, "La7": 2.12, "La8": 2.16, "Hf1": 2.5, "Hf2": 2.59, "Hf3": 2.59, "Hf4": 2.36, "O1": -1.37, "O2": -1.4, "O3": -1.37, "O4": -1.39, "O5": -1.39, "O6": -1.53, "O7": -1.38, "O8": -1.47, "O9": -1.39, "O10": -1.39, "O11": -1.4, "O12": -1.37, "O13": -1.39, "O14": -1.39, "O15": -1.37, "O16": -1.39, "O17": -1.38, "O18": -1.55, "O19": -1.39, "O20": -1.35}, "mean_basin_volumes_Å3": {"La": 18.9, "Mg": 14.8, "Hf": 12.3, "O": 15.8}}, "ground_state": {"method": "r²SCAN", "program": "our DFT code", "energy_above_hull_meV_per_atom": 76, "magnetic_order": "none"}, "notes_on_the_results": {"notes": ["The remaining notes are on the crystal's structure and ground state.", "Learned potentials relaxed some other structures of this formula and put them higher, and DFT didn't calculate them, so one may still be lower."]}, "run_times": {"this_property": ["Our DFT code, r²SCAN single point with Bader charges (33 atoms, 84 k-points): 53 s on 16 vCPUs (Intel Xeon)."]}}